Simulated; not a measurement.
{"material": "amorphous Hf₅₄Bi₂₈Si₁₈ oxide", "nominal_atomic_percent": {"Bi": 9.79, "Hf": 18.88, "O": 65.03, "Si": 6.29}, "how_its_cells_were_made": "The learned potential PET-MAD-S 1.6 cooled 6 melts of about 101 atoms (starting temperature 4400 to 4500 K) at 97 to 99 K/ps, with its pressure corrected to DFT's, to 45% of their starting temperature, and then to 300 K in a few ps. VASP, in r²SCAN+rVV10 without spin, then relaxed each glass's atoms and volume at 0 K. Springs kept the hot anions from pairing. So fast a quench leaves more disorder than a real glass has, and the composition may really crystallise or unmix.", "cell": "Number 2 of 6. One cell's values scatter about the glass's.", "atoms_in_the_cell": {"Bi": 10, "Hf": 19, "O": 65, "Si": 6}, "structure": {"method": "A learned potential's quench, last relaxed in r²SCAN+rVV10 by our DFT code.", "cubic_cell_side_angstrom": 11.077, "positions_angstrom": {"Bi": [[4.25, 7.92, 7.17], [1.09, 2.8, 10.23], [5.44, 5.81, 4.71], [6.95, 10.77, 5.6], [6.17, 2.69, 7.41], [2.78, 4.06, 7.04], [6.59, 5.33, 1.26], [2.35, 8.58, 3.04], [8.08, 5.77, 9.12], [8.97, 7.9, 2.85]], "Hf": [[9.7, 2.72, 7.47], [10.24, 5.69, 5.79], [9.56, 10.08, 8.46], [0.73, 6.32, 0.7], [3.23, 4.43, 1.75], [1.58, 5.35, 4.2], [2.38, 10.39, 8.8], [0.79, 10.31, 0.68], [2.07, 1.57, 2.94], [6.05, 9.16, 2.07], [9.39, 0.73, 2.33], [9.69, 4.36, 2.12], [4.15, 5.35, 9.78], [5.74, 10.8, 9.28], [8.54, 9.79, 0.25], [7.8, 3.15, 4.47], [4.49, 2.15, 10.85], [1.13, 8.5, 6.35], [8.33, 2.32, 10.22]], "O": [[10.28, 9.65, 10.34], [2.15, 10.62, 2.28], [8.95, 10.15, 6.44], [2.82, 2.45, 1.01], [0.97, 4.64, 5.98], [6.14, 3.94, 5.37], [7.18, 6.29, 7.3], [6.69, 8.71, 6.39], [7.83, 1.91, 6.22], [0.25, 1.1, 1.77], [9.09, 1.04, 8.56], [0.77, 2.52, 7.51], [4.9, 4.1, 0.51], [6.75, 7.79, 3.28], [1.01, 8.25, 1.28], [3.99, 1.7, 3.43], [8.2, 3.84, 0.56], [1.56, 1.6, 4.87], [9.3, 2.6, 3.08], [2.28, 0.45, 7.12], [7.64, 10.11, 9.58], [2.12, 6.14, 2.4], [2.62, 9.49, 10.75], [6.16, 5.47, 9.91], [9.13, 0.04, 4.19], [0.35, 9.88, 7.81], [4.89, 5.14, 2.78], [1.99, 3.63, 3.16], [8.78, 8.15, 8.1], [6.34, 1.76, 9.8], [4.06, 5.64, 7.81], [7.62, 10.45, 2.01], [1.62, 4.93, 8.65], [4.4, 9.67, 8.4], [5.45, 1.23, 1.3], [0.23, 9.82, 5.03], [2.53, 5.3, 0.08], [4.1, 7.34, 10.22], [9.88, 6.37, 1.56], [3.74, 3.36, 9.33], [3.91, 0.61, 9.73], [10.09, 9.88, 1.78], [0.67, 7.11, 4.81], [10.58, 5.05, 3.81], [5.27, 10.51, 3.31], [0.21, 4.24, 0.91], [6.67, 1.67, 3.64], [9.22, 3.91, 5.78], [7.78, 8.08, 0.94], [10.11, 4.95, 7.87], [5.37, 9.56, 11.05], [1.16, 0.47, 10.14], [3.39, 5.38, 5.14], [2.33, 8.41, 8.03], [0.0, 6.49, 9.93], [8.82, 0.88, 0.38], [8.87, 7.21, 5.56], [6.02, 0.45, 7.39], [4.1, 8.3, 1.66], [2.97, 8.55, 5.5], [7.8, 4.79, 3.15], [10.13, 3.04, 9.62], [0.24, 6.92, 7.28], [10.59, 1.01, 6.21], [7.91, 3.56, 8.45]], "Si": [[7.9, 7.69, 6.8], [10.07, 10.74, 5.42], [0.29, 5.84, 8.5], [1.16, 1.35, 6.41], [3.97, 8.66, 0.02], [5.35, 1.03, 2.9]]}}, "density": {"method": "The volume that VASP's r²SCAN+rVV10 gave after the learned potential's quench.", "known_error": "It was 4% from the measured density (root mean square) in 45 oxide glasses and dense films.", "g_per_cm3": 8.17}, "thermal_conductivity": {"method": "Calculated by the harmonic theory of Allen and Feldman, in r²SCAN+rVV10 without spin, by our plane-wave PAW DFT code. That relaxed the cell's atoms again at its volume, to 0.003 eV/Å, and found its force constants by perturbation theory, at 500 eV and Γ. They were interpolated to 4×4×4 wavevectors, with the long-ranged forces of the Born charges. A mode's diffusivity sums its couplings to the others by the heat flux, and we gave that sum's delta function a Gaussian's standard deviation of 1.1 meV, which is four spacings of the lower half of the modes. The modes have Bose–Einstein statistics, and the structure is frozen at every temperature. Anharmonicity, the long free paths of sound waves, any electrons' heat and a film's interfaces are left out.", "known_error": "It usually reads low, and it failed its check on films. For about 55 bulk oxide glasses at room temperature, it gave a median 0.8 of the measured value, and 0.65 to 1.1 for eight in ten. About a quarter of those were measured as diffusivities, which we multiplied by our own heat capacities. For 19 oxide and nitride films the median was 0.8 too, but that range was 0.5 to 1.6, and it predicted the changes between one laboratory's films no better than assuming none. In–Zn and In–Ga–Zn oxides read 0.45 to 0.75, and no oxide of Hf or Zr could be checked. Other temperatures are nearly unchecked, and the cold values can be much lower still, as Si₃N₄'s was at 100 K.", "at_300_k_w_per_m_k": 0.657, "along_x_y_and_z_at_300_k_w_per_m_k": [0.657, 0.61, 0.702], "by_temperature_w_per_m_k": {"100 K": 0.336, "150 K": 0.455, "200 K": 0.545, "250 K": 0.61, "300 K": 0.657, "400 K": 0.715, "500 K": 0.748, "600 K": 0.767}}, "dielectric_response": {"method": "Perturbation theory in r²SCAN+rVV10 by our DFT code, on a shifted 2×2×2 mesh, with the ions' part from the harmonic modes at Γ. One soft mode can dominate that part in a cell.", "known_error": "These weren't themselves checked against measurements. In 356 oxide cells both constants were a median 2% above those of a method in VASP, whose static constant erred by about 25% against measured oxides. That one was 1.6 to 1.8 times too high for five of nine films with much La or Zr, and only 0.4 to 0.6 of the four highest measured constants, those of Nb₂O₅, SrTa₂O₆, LaLuO₃ and a bismuth borate.", "electronic_dielectric_constant": 4.36, "static_dielectric_constant": 21.1, "mean_born_charges_e": {"Bi": 4.23, "Hf": 5.04, "O": -2.45, "Si": 3.59}}, "run_times": ["r²SCAN+rVV10 relaxation, perturbation theory with a field and Allen–Feldman sums in our DFT code (100 atoms): 841 s on 16 vCPUs (AMD EPYC)."]}